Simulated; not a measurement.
{"formula": "SrGaSn", "space_group": "P3m1", "property": "Mössbauer parameters", "of": {"nucleus": "119Sn"}, "method": {"name": "r²SCAN", "program": "dft", "known_error": "In our tests its isomer shifts missed 27 measured ones by 0.12 mm/s on average, and its splittings were typically a quarter off, and too large for tin(II)."}, "notes": ["The parameters are for atoms at rest. Velocities are for the γ ray of 23.87 keV. The splitting has the sign of eQVzz, for the excited level's tabulated quadrupole moment Q of −132 mb (Stone, IAEA, INDC(NDS)-0833, 2021).", "The isomer shift is against CaSnO₃ or SnO₂, from the density at the nucleus by a straight line that is fitted to the measured shifts of 27 sites. How well it ranks similar crystals hasn't been tested.", "Spin–orbit coupling is left out, which can move the gradients at and beside Sn. In our tests it moved some heavy elements' by next to nothing, and Bi's in Bi₂Se₃ by over half."], "structure": {"cell": {"a": 4.508, "c": 4.915}, "sites": [["Sr", "1a", 0, 0, 0], ["Ga", "1b", "1/3", "2/3", 0.4075], ["Sn", "1c", "2/3", "1/3", 0.5438]], "relaxed_in": "r²SCAN", "starting_structure": "a calculated one from the Alexandria database"}, "values": {"sites": {"Sn": {"isomer_shift_mm_per_s": 1.9, "quadrupole_splitting_mm_per_s": 0.16, "Vzz_1e21_V_per_m2": -1.91, "asymmetry": 0, "Vzz_axis": "along c"}}}, "ground_state": {"method": "r²SCAN", "program": "dft", "energy_above_hull_meV_per_atom": 32, "magnetic_order": "none"}, "notes_on_the_results": {"notes": ["By Löwdin's projections, Sn's valence shell holds 1.22 s and 2.80 p electrons, of which the p orbital along the axis of Vzz holds 1.02 electrons, and the two across it 0.89 each on average. These counts move charge from anions to cations, so they compare only between sites with like neighbours, and to about 0.03 electron. In our tests an imbalance of under 0.2 electron followed the gradient poorly. In a few test crystals an s electron was worth about +3.6 mm/s of shift, and a p electron −0.4.", "The remaining notes are on the crystal's structure and ground state.", "The crystal lies 32 meV per atom above another structure of this formula, a measured one (COD 1539879) in space group P6_3/mmc."]}, "run_times": {"this_property": ["r²SCAN single point with electric field gradients (3 atoms, 13,122 k-points): 25 s on 16 vCPUs (AMD EPYC).", "r²SCAN single point with electric field gradients (3 atoms, 4,860 k-points): 22 s on 4 vCPUs (AMD EPYC).", "r²SCAN single point (3 atoms, 3,150 k-points): 27 s on 4 vCPUs (AMD EPYC).", "Together these used 9.9 vCPU-minutes."]}}